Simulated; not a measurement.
{"formula": "YMg", "space_group": "Pm-3m", "property": "the elastic constants, and the bulk, shear and Young's moduli", "method": {"name": "small strains, starting from the crystal as relaxed in rVV10", "program": "VASP 6.6.1", "run_in": "rVV10", "as_run": ["VASP strained the relaxed crystal, in rVV10."], "in_general": "The cell is strained slightly along each independent direction, its atoms are relaxed, and the elastic constants are read from the stresses, in the ground state's own method and magnetic order. The moduli are Hill's means for a dense polycrystal at 0 K. They say how a perfect crystal gives at first, and nothing of when it yields or breaks. Our DFT code, VASP or ABINIT gives the forces and stresses, and our own scripts fit the constants to them. Outside our DFT code they also relax the atoms, and they correct VASP's stress for its cutoff."}, "notes": ["VASP strained the relaxed crystal, in rVV10."], "caution": "Some of these results are doubtful; see the notes after them.", "values": {"bulk_modulus_in_GPa": 42, "shear_modulus_in_GPa": 21, "Young's_modulus_in_GPa": 55}, "structure": {"cell": {"a": 3.788}, "sites": [["Y", "1a", 0, 0, 0], ["Mg", "1b", 0.5, 0.5, 0.5]], "relaxed_in": "rVV10", "starting_structure": "a measured one from the Crystallography Open Database"}, "notes_on_the_results": {"notes": ["Elastic constants in GPa (atoms relaxed under strains of about 2%): C₁₁ = 53.6, C₁₂ = 36.9, C₄₄ = 39.3.", "A polycrystal, by Hill's mean: bulk modulus 42.5 GPa, shear modulus 21.4 GPa, Young's modulus 54.9 GPa, Poisson's ratio 0.28. The crystal is so anisotropic that the mean is only a rough guide, since Reuss's and Voigt's bounds put the shear modulus between 15.8 and 26.9 GPa."]}, "run_times": {"this_calculation": ["The learned potential PET-OMat, finite-difference Hessian to precondition DFT's relaxation, 2 runs (2 atoms): 1 s each on 4 vCPUs (AMD EPYC).", "VASP, rVV10 relaxation in a fixed cell for the elastic constants, 2 runs (2 atoms, 22×22×22 k-mesh, 1 step): 3.5 to 6.7 min each on 16 vCPUs.", "Together these used 2.7 vCPU-hours."]}}